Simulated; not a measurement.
{"formula": "Bi2ScGaO6", "space_group": "P2_1/c", "property": "point defect", "of": {"defect": "O vacancy", "site": ["O", "4e", 0.1511, 0.1905, 0.4528]}, "method": {"name": "r²SCAN supercell at one k-point, searched from several starting structures in PBEsol, corrected for its size, and set against HSE06's band edges", "program": "VASP 6.6.1, with our DFT code for the band edges and the permittivity, and pydefect 0.10.1 for the correction", "known_error": "Seven anion vacancies' levels were 0.6 eV from measured ones on average; formation energies were 0.5 eV off for Schottky and Frenkel pairs, nearly all in halides, and a like calculation of neutral oxygen vacancies was 0.8 eV off."}, "notes": ["Only the nearest neighbours are listed, so longer bonds may be left out. In such a compound of Bi, HSE06's gap may be too wide as well as too narrow, and the levels' depths err with it. The edges' error also passes into the formation energies of charged states, and of those with a shallow or localised carrier.", "The remaining notes are on the crystal's structure and ground state.", "With spin–orbit coupling a gap in r²SCAN is usually too narrow, so it needn't be nearer the real one than the gap without."], "caution": "Some of these results are doubtful; see the notes after them.", "values": {"host_band_gap_eV": 3.93, "stable_charges": [2, 0, -2], "further_charges_may_be_stable": true, "transition_levels": [{"charges": "+2/0", "above_valence_band_eV": 2.55, "below_conduction_band_eV": 1.38}, {"charges": "0/-2", "above_valence_band_eV": 2.64, "below_conduction_band_eV": 1.29}], "formation_energy_with_fermi_level_at_valence_band_top_eV": {"+2": -2.57, "+1": 0.11, "0": 2.52, "-1": 5.35, "-2": 7.8}, "formation_energy_with_fermi_level_in_mid_gap_eV": 1.35, "growth_for_these_energies": {"favours_the_defect": "most", "chemical_potentials_from_elements_at_0_K_eV": {"O": -2.14}, "in_equilibrium_with": ["the phases into which the crystal would decompose, in its place", "elemental Bi", "solid Bi₂O₃ from the Materials Project"]}, "opposite_growth": {"chemical_potentials_from_elements_at_0_K_eV": {"O": -1.1}, "in_equilibrium_with": ["the phases into which the crystal would decompose, in its place", "O₂ gas at 1000 K and 1 bar"], "adds_to_formation_energy_eV": 1.04}, "capture_of_a_carrier": {"charge_before": 0, "captures": "hole", "zero_phonon_line_eV": 2.41, "relaxation_energy_eV": 1.02, "mean_phonon_energy_meV": 35, "huang_rhys_factor": null, "classical_barrier_to_nonradiative_capture_eV": 0.48, "emission_peak_if_radiative_eV": 1.39, "emission_width_at_300_K_eV": 0.58}}, "structure": {"cell": {"a": 5.471, "b": 5.72, "c": 9.592, "beta": 124.7}, "sites": [["Bi", "4e", 0.2405, 0.0448, 0.749], ["Sc", "2a", 0, 0, 0], ["Ga", "2d", 0.5, 0, 0.5], ["O", "4e", 0.1511, 0.1905, 0.4528], ["O", "4e", 0.2667, 0.7036, 0.4514], ["O", "4e", 0.3575, 0.0289, 0.2571]], "relaxed_in": "r²SCAN", "starting_structure": "a calculated one from the Alexandria database"}, "ground_state": {"method": "r²SCAN", "program": "our DFT code", "energy_above_hull_meV_per_atom": 57, "magnetic_order": "none"}, "notes_on_the_results": {"notes": ["Charges from +2 to −4 were calculated, in a supercell of 80 atoms whose images lie 10.9 Å apart. There, at one mean-value k-point, away from Γ, VASP relaxed 21 defect structures with PBEsol, and then, with r²SCAN, the best at each charge that the defect held. A relaxation stops, often at its first step in the second functional, once it is predicted to gain under 4 meV more in the first or 8 meV in the second, and that gain is counted. One that runs out of steps may have up to 50 meV left. The size correction (after Kumagai and Oba) uses a static permittivity of 63 to over 200 by axis. Of three sites it is on the one that is lowest at a charge of +2, by 0.14 and 0.26 eV in PBEsol. Its other charges were started only there, and on another site its levels may differ.", "Aligned by the mean electrostatic potential, HSE06's valence-band top lies 0.50 eV below r²SCAN's, and its conduction-band bottom 0.21 eV above r²SCAN's, whose gap is 3.22 eV with the supercell's settings. These values leave out spin–orbit coupling, which narrows the ground state's gap by 0.58 eV. Unless it is said below, a deep level stays put while those edges move, so its depth changes by that edge's shift.", "The level (+2/0) takes more than one electron at once (negative U), and there the charge +1 lies 0.14 eV higher. The level (0/−2) takes more than one electron at once (negative U), and there the charge −1 lies 0.19 eV higher.", "At a charge of +2, its nearest Ga (at first 2.01 Å away) moves about 0.25 Å outwards, its nearest Sc (at first 2.11 Å away) moves about 0.15 Å outwards, and its nearest Bi (at first 2.33 Å away) moves about 0.2 Å outwards. At a charge of 0, its nearest Ga (at first 2.01 Å away) moves about 0.15 Å outwards, its nearest Sc (at first 2.11 Å away) moves about 0.15 Å outwards, and its nearest Bi (at first 2.33 Å away) moves about 0.4 Å inwards. At a charge of −2, its nearest Ga (at first 2.01 Å away) moves about 0.2 Å outwards, its nearest Sc (at first 2.11 Å away) moves about 0.2 Å outwards, and its nearest Bi (at first 2.33 Å away) moves about 0.8 Å inwards. At a charge of −4, one Bi atom nearby moves 1.1 Å towards the site, and then has 1 Ga at 2.68 Å, 7 O at 2.78 to 3.18 Å, 3 Sc at 2.98 to 3.60 Å and 2 Bi at 3.05 Å.", "These energies put the crystal 57 meV per atom above its competing phases of other formulas, so it is taken as level with them, which narrows the chemical potentials' range or fixes them.", "At a charge of 0 the defect can capture a hole from the valence-band top, which frees 2.41 eV. The atoms then move, by 11.6 amu^½ Å in mass-weighted distance, and give 1.02 eV to phonons, so the emission peaks at 1.39 eV. Of that relaxation, 0.29 eV is the correction for the cell's size, mostly for the ions' polarisation beyond it. The motion and its forces are only those within the cell. By the forces that set off that motion, the phonons' mean energy is 35 meV, and so the Huang–Rhys factor is 29. That makes the band 0.44 eV wide at half its height in the cold, and 0.58 eV at 300 K. The two states' parabolas cross 0.48 eV up, which is the classical barrier to capture without light. Any error in HSE06's gap passes into these energies. This capture is at the level (+1/0), 2.41 eV above the valence-band top and 1.52 eV below the conduction-band bottom. That isn't among the levels above, since the state at a charge of +1 misses being stable by 0.14 eV where it comes nearest. In that state, with one unpaired electron and 45% of the atoms' spin on three Bi and one Sc, its nearest Ga (at first 2.01 Å away) moves about 0.15 Å outwards, its nearest Sc (at first 2.11 Å away) moves about 0.1 Å outwards, and its nearest Bi (at first 2.33 Å away) moves about 0.1 Å outwards. Stiff modes rule the phonons' mean energy, and far softer ones the atoms' motion, so that Huang–Rhys factor can't be trusted. In our tests in GaN, this method's emission peaks were 0.15 to 0.9 eV too low.", "At a charge of −4 the defect has more electrons than its kind usually holds. The extra electrons may be trapped on the host's atoms beside it, and no run shows whether they would be lower if trapped far away.", "A charge more negative than −2 would be unusual for this defect, and isn't counted. Whether a charge more negative than −2 is stable isn't known, since that turns on an energy that this method can't give.", "These numbers aren't settled, and are only for information. With the Fermi level at the valence-band top, the formation energy came out at 10.57 eV at a charge of −3 and 13.17 eV at −4. Counted from the valence-band top, the runs put the level (−2/−4) at 2.69 eV.", "O₂ is taken as no richer than at 1000 K and 1 bar, and all else is at 0 K. With the Fermi level less than 1.29 eV above the valence-band top, or less than 0.03 eV below the conduction-band bottom, its energy is below zero, so it would form until it had pushed the Fermi level back. No growth is in equilibrium with so unstable a crystal. Its own atoms' chemical potentials are on average 0.06 eV higher than those that are used, and one element's may be many times that, which would shift the formation energies, but not the levels.", "The remaining notes are on the crystal's structure and ground state.", "Without spin–orbit coupling, a wide gap in r²SCAN of an oxide of Bi is typically within about 10% of the measured edge of absorption."]}, "run_times": {"this_property": ["Our DFT code, r²SCAN single point (20 atoms, 36 k-points): 10 s on 4 vCPUs (AMD EPYC).", "Our DFT code, HSE06 single point with band energies (20 atoms, 24 k-points, bands at 5 k-points): 1.9 min on 16 vCPUs (Intel Xeon).", "Our DFT code, r²SCAN single point with band energies (20 atoms, 72 k-points, bands at 4 k-points): 32 s on 4 vCPUs (Intel Xeon).", "Our DFT code, r²SCAN DFPT Γ-point phonons, permittivity and Born charges with their ground state (20 atoms, 36 k-points, further k-points of its own for the field's response): 80 s on 16 vCPUs (Intel Xeon).", "Our DFT code, r²SCAN DFPT Γ-point phonons with their ground state (20 atoms, 150 k-points): 2.3 min on 16 vCPUs (Intel Xeon).", "pydefect, finite-size charge corrections, 26 runs: 2 to 4 s each on 4 vCPUs, summing to 67 s.", "Its runs, timed or not, include those on the perfect crystal, and any on an element, but not those behind its hull of competing phases."]}}